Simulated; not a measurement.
{"formula": "Rh2FeSn", "space_group": "I4/mmm", "property": "relaxed structure and ground state", "method": {"name": "PBEsol", "program": "dft", "in_general": "The crystal is relaxed with density functional theory in a plane-wave PAW code, using PBEsol, a GGA functional, with spin. DFT starts from a learned potential's guess (PET-MAD or PET-OMat) where that lies near the starting structure, and from the starting structure too where the guess goes far. A few collinear magnetic orders are tried wherever a moment survives, and the relaxation keeps the starting symmetry unless such an order lowers it. All this is at 0 K, for perfectly ordered crystals, without zero-point energy, spin–orbit coupling, a Hubbard U or long-range dispersion forces."}, "structure": {"cell": {"a": 4.081, "c": 7.013}, "sites": [["Rh", "4d", 0, 0.5, 0.25], ["Fe", "2a", 0, 0, 0], ["Sn", "2b", 0, 0, 0.5]], "relaxed_in": "PBEsol", "starting_structure": "a calculated one from the Materials Project", "before_relaxation": {"space_group": "I4/mmm", "cell": {"a": 4.131, "c": 7.022}, "sites": [["Rh", "4d", 0, 0.5, 0.25], ["Fe", "2a", 0, 0, 0], ["Sn", "2b", 0, 0, 0.5]]}}, "values": {"volume_Å3_per_atom": 14.6, "density_g_per_cm3": 10.81, "formation_energy_eV_per_atom": -0.273, "band_gap_eV": 0.0, "magnetic_order": "ferromagnetic", "net_spin_moment_μB_per_formula_unit": 3.8, "largest_atomic_spin_moment_μB": 3.08}, "notes_on_the_results": {"notes": ["Relaxed Rh₂FeSn: space group I4/mmm, 4 atoms in the primitive cell, 14.60 Å³ per atom, 10.81 g/cm³", "Neighbours: Rh has 4 Fe at 2.69 Å, 4 Sn at 2.69 Å and 4 Rh at 2.89 Å [cuboctahedron]. Fe has 8 Rh at 2.69 Å and 4 Sn at 2.89 Å [cuboctahedron]. Sn has 8 Rh at 2.69 Å and 4 Fe at 2.89 Å [cuboctahedron].", "Formation energy: −0.273 eV per atom, from fcc Rh (space group Fm-3m), hcp Fe (space group P6_3/mmc, antiferromagnetic in PBEsol, unlike the real metal; PBEsol puts this form 37 meV per atom lower than bcc Fe) and white Sn (space group I4_1/amd; PBEsol puts this form 26 meV per atom lower than grey Sn).", "Magnetism: ferromagnetic, with a net moment of 3.80 μB per formula unit (μ₀M = 0.759 T). The moments within atomic spheres, whose radii are about 0.4 of each atom's shortest bond and so grow with it, are Rh 0.37, Fe 3.08 μB.", "This is the lowest state found from ten collinear starts. On the structure relaxed from parallel spins, rougher runs with fewer k-points give the states these energies in meV per Fe, by the share of Fe–Fe pairs that are opposed: parallel, 0; half at 4.08 Å, 1/4 at 4.54 Å and none at 7.02 Å, +51; none at 4.08 Å, half at 4.54 Å and all at 7.02 Å, +61; all at 4.08 Å, half at 4.54 Å and all at 7.02 Å, +68. With each relaxed and with the full k-points, the best other state of short period (all at 4.08 Å, half at 4.54 Å and none at 7.02 Å) lies 86 meV per Fe higher. An order that turns over less often, as with two layers up and two down, or unevenly, as with one spin in four, lies closer to parallel spins, at +51 meV per Fe in the rougher runs, but isn't counted as the best other state. At least one more order whose period is longer than the shortest in its direction lies closer too, and isn't counted either. The list leaves out further states, from +84 up.", "Band gap (PBEsol): none, so it is a metal. The density of states at the Fermi level, averaged over about 0.1 eV, is 0.74 per eV per atom. Its spin polarisation is 57%, in favour of the minority spin."]}, "run_times": {"this_calculation": ["PBEsol single point, 12 runs: from 4 s (4 atoms, 576 k-points, light settings) to 69 s (16 atoms, 180 k-points, spin-polarised, light settings) on 4 vCPUs, summing to 3.7 min.", "PBEsol relaxation (4 atoms, 600 k-points, spin-polarised, 5 steps): 11 s on 4 vCPUs (AMD EPYC).", "PBEsol relaxation, 2 runs (spin-polarised, 5 steps): 10 s (8 atoms, 320 k-points) and 18 s (4 atoms, 3,888 k-points) on 16 vCPUs.", "PBEsol single point (4 atoms, 576 k-points, spin-polarised, light settings): 5 s on 4 vCPUs (AMD EPYC).", "PBEsol single point with band energies (4 atoms, 3,888 k-points, bands at 301 k-points, spin-polarised): 20 s on 4 vCPUs (AMD EPYC).", "Together these used 25 vCPU-minutes."]}}